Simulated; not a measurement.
{"formula": "CsLi3Y2S5", "space_group": "Cmcm", "property": "relaxed structure and formation energy", "method": {"name": "r²SCAN", "program": "dft", "known_error": "On compounds other than oxides and halides in our tests, it missed measured formation enthalpies by 0.06 eV per atom and volumes by 1.6% on average. Its competing phases and elements may have used any of our builds. Put on one zero, their energies agreed within 0.13 meV per atom in nine of ten, but about one magnetic run in fifty ended in another state."}, "notes": ["A learned potential took the relaxation's first steps, and DFT finished it. No distortion of lower symmetry was looked for, except any that an order of spins or orbitals brings, so the crystal may be unstable against one.", "The hull is built from a list of measured and predicted phases of these elements, in the same method. Most of those were relaxed by a learned potential and then loosely by DFT, which in a few left the potential's cell as it was.", "In our tests the cohesive energies of 22 transition metals missed by 0.4 eV per atom on average, and a compound carries its elements' errors in proportion.", "A label such as Li1 counts that element's sites, in the structure's order.", "Our list of phases has no other structure of this formula, so none was compared.", "The gap in r²SCAN is typically 20 to 30% too narrow, by our tests."], "structure": {"cell": {"a": 4.019, "b": 14.683, "c": 16.92}, "sites": [["Cs", "4c", 0, 0.071, 0.25], ["Li", "4c", 0, 0.3597, 0.25], ["Li", "8f", 0, 0.4207, 0.5426], ["Y", "8f", 0, 0.194, 0.5942], ["S", "4c", 0, 0.7723, 0.25], ["S", "8f", 0, 0.176, 0.0674], ["S", "8f", 0, 0.4306, 0.1088]], "relaxed_in": "r²SCAN", "before_relaxation": {"source": "a guess, made by putting other elements into another crystal's structure, and relaxing or resizing it with learned potentials", "space_group": "Cmcm", "cell": {"a": 4.033, "b": 14.688, "c": 16.934}, "sites": [["Cs", "4c", 0, 0.0709, 0.25], ["Li", "4c", 0, 0.3593, 0.25], ["Li", "8f", 0, 0.4204, 0.5428], ["Y", "8f", 0, 0.194, 0.5944], ["S", "4c", 0, 0.7723, 0.25], ["S", "8f", 0, 0.1767, 0.0676], ["S", "8f", 0, 0.4306, 0.1088]]}}, "values": {"formation_energy_eV_per_atom": -1.973, "energy_above_hull_meV_per_atom": 0, "cohesive_energy_eV_per_atom": 4.56, "band_gap_eV": 2.97, "gap_is_direct": false, "least_direct_gap_eV": 3.08, "density_g_per_cm3": 3.27, "volume_Å3_per_atom": 22.69, "magnetic_order": "none", "dimensions_of_bonding": 3, "is_polar": false, "nearest_neighbours_Å": {"Li–S": 2.38, "Y–S": 2.68, "Cs–S": 3.45}, "neighbours": {"Cs": "8 S (2 at 3.45, 2 at 3.57 and 4 at 3.74 Å) and 2 Li at 3.70 Å [1 more S at 4.39 Å]", "Li1 and Li2": "4 S at 2.38 to 2.61 Å [LiS₄, with angles of 102 to 133°]", "Y": "6 S at 2.68 to 2.81 Å [YS₆ octahedron, angles 85 to 95°]", "S1": "2 Li at 2.38 Å (115° apart), 2 Y at 2.68 Å and 2 Cs at 3.57 Å", "S2": "2 Li at 2.50 Å (107° apart), 3 Y (1 at 2.75 and 2 at 2.81 Å) and 1 Cs at 3.45 Å", "S3": "3 Li (1 at 2.45, 1 at 2.57 and 1 at 2.61 Å), 2 Y at 2.73 Å and 2 Cs at 3.74 Å"}, "shortest_distances_of_other_pairs_Å": {"Li–Li": 2.74, "Li–Y": 3.41}, "lowest_mixture_of_other_formulas": [{"formula": "CsYS2", "space_group": "P6_3/mmc", "share_of_atoms": 0.364, "formation_energy_eV_per_atom": -2.146, "structure_is_by_analogy": true}, {"formula": "LiYS2", "space_group": "R-3m", "share_of_atoms": 0.364, "formation_energy_eV_per_atom": -2.123, "structure_is_from": "the Materials Project"}, {"formula": "Li2S", "space_group": "Fm-3m", "share_of_atoms": 0.273, "formation_energy_eV_per_atom": -1.511, "structure_is_from": "the Materials Project"}], "energy_above_that_mixture_meV_per_atom": -8}, "notes_on_the_results": {"notes": ["Through its 4 S, Li1 shares edges with 4 Y, and corners with 6 Li (Li–S–Li 115 to 153°). Through its 4 S, Li2 shares edges with 1 Li and 3 Y, and corners with 4 Li (Li–S–Li 107 to 153°) and 4 Y. Through its 6 S, Y shares edges with 5 Li and 4 Y, and corners with 4 Li and 1 Y (Y–S–Y 159°). That count leaves out Cs.", "The formation energy is relative to bcc Cs, bcc Li, hcp Y (ferromagnetic in r²SCAN, unlike the real metal; the moments lower that metal by about 40 meV per Y atom) and orthorhombic S₈.", "The relaxed crystal is itself among the listed phases, one built by analogy with a form of CsEr₂Cu₃S₅.", "No moments survive from a start with parallel spins.", "The band gap is indirect, from Γ to the zone-boundary point k = (0, 1, 0). The least direct gap lies at a point near k = (0, 0.44, 0). Here k is in the reciprocal axes of the conventional cell."]}, "run_times": {"relaxation_and_ground_state": ["The learned potential PET-MAD, first guess at the structure, which DFT may not use (22 atoms): 13 s on 4 vCPUs (Intel Xeon).", "r²SCAN single point (22 atoms, 20 k-points, spin-polarised): 31 s on 4 vCPUs (Intel Xeon).", "r²SCAN single point (22 atoms, 96 k-points): 12 s on 16 vCPUs (Intel Xeon).", "r²SCAN relaxation (22 atoms, 20 k-points, 5 steps): 12 s on 16 vCPUs (Intel Xeon).", "r²SCAN single point with band energies, 2 runs (22 atoms, 20 k-points): 12 s (bands at 20 k-points) and 18 s (bands at 60 k-points) on 16 vCPUs (Intel Xeon).", "Together these used 17 vCPU-minutes."]}}